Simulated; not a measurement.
{"formula": "CaAgSn3", "space_group": "Cm", "property": "plasma frequency and Fermi velocity", "method": {"name": "r²SCAN", "program": "The DFT code and BoltzTraP2 26.3.1", "known_error": "In our tests on 28 metals, its plasma frequencies missed the measured ones by 13% in the median and were mostly too high, most of all in the magnets Fe and FeSn, at 1.7 and 2.6 times the measured."}, "notes": ["BoltzTraP2 interpolated the bands from 1132 irreducible k-points. The sums over the Fermi surface are at 300 K, without spin–orbit coupling. The plasma frequency is Drude's, unscreened. All electrons are taken to have one mean free path λ, which isn't calculated. Correlations that make electrons heavier are left out.", "The remaining notes are on the crystal's structure and ground state.", "r²SCAN puts grey tin, the reference for Sn, about 0.1 eV per atom too far below white tin, the metal (against the real difference in Mehl et al., arXiv:2010.07168). So a metal's formation energy can be about 0.1 eV too high for each Sn atom, as our fit to measured intermetallics also finds, with a wide scatter. That changes its energy above the hull only where elemental Sn is a competing phase."], "values": {"plasma_frequency_eV": 5.04, "rms_fermi_velocity_1e5_m_per_s": 10.2, "resistivity_times_mean_free_path_1e-16_ohm_m2": 20.7, "lowest_plasma_frequency_eV": 2.07, "highest_plasma_frequency_eV": 7.32, "resistivity_times_mean_free_path_along_best_axis_1e-16_ohm_m2": 10.6, "resistivity_times_mean_free_path_along_worst_axis_1e-16_ohm_m2": 92.5}, "structure": {"cell": {"a": 12.507, "b": 4.362, "c": 5.472, "beta": 113.58}, "sites": [["Ca", "2a", 0, 0, 0], ["Ag", "2a", 0.3692, 0, 0.2541], ["Sn", "2a", 0.2714, 0, 0.6653], ["Sn", "2a", 0.6008, 0, 0.5434], ["Sn", "2a", 0.7243, 0, 0.1395]], "relaxed_in": "r²SCAN", "starting_structure": "a calculated one from the Alexandria database"}, "ground_state": {"method": "r²SCAN", "program": "dft", "energy_above_hull_meV_per_atom": 123, "magnetic_order": "none"}, "notes_on_the_results": {"notes": ["The plasma frequency is 7.32 eV along c, 4.29 along b and 2.07 normal to the bc plane, with a root mean square of 5.04. On their own k-mesh, these sums have 0.26 states per eV and atom at the Fermi level.", "The resistivity times λ is 10.6 × 10⁻¹⁶ Ω m² along c, 25.0 along b and 92.5 normal to the bc plane, with a harmonic mean of 20.7."]}, "run_times": {"this_property": ["r²SCAN single point with band energies (5 atoms, 315 k-points, bands at 164 k-points): 31 s on 4 vCPUs (Intel Xeon).", "r²SCAN single point with band energies, 4 runs (5 atoms, 315 k-points): from 18 s (bands at 320 k-points) to 31 s (bands at 1,132 k-points) on 16 vCPUs (Intel Xeon), summing to 94 s.", "BoltzTraP2, band interpolation and Boltzmann transport, 3 runs (5 atoms, 4 bands): from 7 s (164 irreducible k-points) to 12 s (1,132 irreducible k-points) on 4 vCPUs (AMD EPYC), summing to 27 s.", "Together these used 29 vCPU-minutes."]}}